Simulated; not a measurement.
{"formula": "Sr4GaMoO8", "space_group": "Cmmm", "property": "electric field gradients and quadrupole couplings", "method": {"name": "r²SCAN+U (U = 2.7 eV on Mo)", "program": "dft", "known_error": "In our tests on 74 crystals, none a known magnet or with a U, 83 quadrupole couplings lay typically 10% from the measured ones, but small ones can be far off, and in four salts with nearly degenerate d orbitals Fe's Mössbauer splittings were mostly 1.6 to 3 times too large."}, "notes": ["The gradients are for atoms at rest. Vzz is the tensor's principal value of largest size. A coupling is the size of eQVzz/h, for the isotope's tabulated quadrupole moment Q (Stone, IAEA, INDC(NDS)-0833, 2021). A site's number counts its element's sites in the structure's order.", "The gradients are those of the magnetic state, whose order, uneven filling of the orbitals or slight distortion can give a site a gradient or an asymmetry that the structure's symmetry forbids. Where it makes a site's atoms differ, the largest is given. An NQR line leaves out the hyperfine field of that order, which would split it.", "The remaining notes are on the crystal's structure and ground state.", "The gap in r²SCAN+U may be too narrow, but a U on Mo or W can also open a gap in a crystal that is really a metal.", "r²SCAN+U can choose the wrong magnetic order, or give one to a crystal that really has none.", "A U can give moments to a compound with one d electron that really has none, as it does the metal SrVO₃, and VO₂, whose ions really pair."], "caution": "Some of these results are doubtful; see the notes after them.", "values": {"sites": {"Sr1": {"Vzz_1e21_V_per_m2": 4.28, "asymmetry": 0.96, "isotope": "87Sr", "quadrupole_coupling_size_MHz": 31.6, "highest_NQR_line_MHz": 4.85}, "Sr2": {"Vzz_1e21_V_per_m2": -3.19, "asymmetry": 0.25, "isotope": "87Sr", "quadrupole_coupling_size_MHz": 23.5, "highest_NQR_line_MHz": 3.9}, "Ga": {"Vzz_1e21_V_per_m2": -4.9, "asymmetry": 0.03, "Vzz_axis": "along b (towards a neighbouring O)", "isotope": "69Ga", "quadrupole_coupling_size_MHz": 20.3, "highest_NQR_line_MHz": 10.1}, "Mo": {"Vzz_1e21_V_per_m2": 13.2, "asymmetry": 0.63, "isotope": "95Mo", "quadrupole_coupling_size_MHz": 7.01, "highest_NQR_line_MHz": 1.97}, "O1": {"Vzz_1e21_V_per_m2": 3.25, "asymmetry": 0.11, "isotope": "17O", "quadrupole_coupling_size_MHz": 2.01, "highest_NQR_line_MHz": 0.602}, "O2": {"Vzz_1e21_V_per_m2": -2.51, "asymmetry": 0.53, "isotope": "17O", "quadrupole_coupling_size_MHz": 1.56, "highest_NQR_line_MHz": 0.445}, "O3": {"Vzz_1e21_V_per_m2": 4.01, "asymmetry": 0.54, "isotope": "17O", "quadrupole_coupling_size_MHz": 2.48, "highest_NQR_line_MHz": 0.708}}}, "structure": {"cell": {"a": 5.487, "b": 12.633, "c": 5.554}, "sites": [["Sr", "4i", 0, 0.3515, 0], ["Sr", "4j", 0, 0.1452, 0.5], ["Ga", "2a", 0, 0, 0], ["Mo", "2c", 0.5, 0, 0.5], ["O", "4i", 0, 0.1579, 0], ["O", "4j", 0, 0.3391, 0.5], ["O", "8o", 0.2549, 0, 0.2508]], "relaxed_in": "r²SCAN+U (U = 2.7 eV on Mo)", "starting_structure": "a guess, made by putting other elements into another crystal's structure, and relaxing or resizing it with learned potentials"}, "ground_state": {"method": "r²SCAN+U", "program": "dft", "energy_above_hull_meV_per_atom": 0, "magnetic_order": "antiferromagnetic"}, "notes_on_the_results": {"notes": ["By Löwdin's projections, Ga's p orbital along the axis of Vzz holds 0.47 electrons, and the two across it 0.45 each on average. These counts move charge from anions to cations, so they compare only between sites with like neighbours, and to about 0.03 electron. In our tests an imbalance of under 0.2 electron followed the gradient poorly.", "Where the asymmetry is near 1, Vzz's sign and axis say little.", "The remaining notes are on the crystal's structure and ground state.", "The electrons with a U may settle in several states, and this is the lowest that a search found in this cell."]}, "run_times": {"this_property": ["r²SCAN+U single point with electric field gradients (28 atoms, 135 k-points, spin-polarised): 33 s on 16 vCPUs (AMD EPYC).", "r²SCAN+U single point (28 atoms, 135 k-points, spin-polarised): 35 s on 16 vCPUs (AMD EPYC).", "Together these used 18 vCPU-minutes."]}}